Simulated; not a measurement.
{"formula": "BiBO3", "space_group": "P2_1/c", "property": "electronic permittivity and Born charges", "method": {"name": "HSE06 perturbation theory, with the ions held, on the structure from r²SCAN", "program": "dft", "known_error": "In our tests of HSE06 on 19 crystals without moments, the electronic permittivity was typically 2% from the measured one, and at worst 35% too low."}, "notes": ["Those differ slightly, which adds to the error of any difference between the runs, and can by itself fail a check.", "The indices and the reflectance, at normal incidence, hold well below the gap and above the vibrations, and the polarisability is by Clausius and Mossotti's relation. A single permittivity is a mean over directions, and the single index and the reflectance follow from the mean electronic permittivity. The principal indices are listed lowest first, and the birefringence is their spread.", "Tensors have x along a and y in the plane of a and b, and a Born tensor is that of the atom at its site's listed position, with a row for each direction of the field. An element's sites are numbered in the structure's order.", "The structure's stability wasn't tested in HSE06.", "The values leave out spin–orbit coupling.", "The remaining notes are on the crystal's structure and ground state.", "With spin–orbit coupling a gap in r²SCAN is usually too narrow, so it needn't be nearer the real one than the gap without."], "caution": "Some of these results are doubtful; see the notes after them.", "values": {"electronic_permittivity": 4.01, "refractive_index": 2.0, "principal_refractive_indices": [1.954, 2.009, 2.047], "birefringence": 0.093, "reflectance_below_the_gap": 0.112, "electronic_polarisability_Å3_per_formula_unit": 7.85, "electronic_permittivity_tensor": [[4.05, 0, -0.18], [0, 4.04, 0], [-0.18, 0, 3.95]], "born_charges_e": [{"site": "Bi", "mean": 4.43, "tensor": [[4.33, 0.62, 0.07], [0.44, 4.06, 0], [0.1, -0.04, 4.88]]}, {"site": "B", "mean": 2.33, "tensor": [[2.71, 0.31, -1.15], [-0.03, 3.27, 0.39], [-1.12, 0.52, 1.01]]}, {"site": "O1", "mean": -2.25, "tensor": [[-2.67, -0.11, 0.24], [-0.52, -2.38, 0.96], [0.42, 1.16, -1.7]]}, {"site": "O2", "mean": -2.34, "tensor": [[-1.21, -0.01, 0.77], [0.12, -3.03, 0.33], [0.59, 0.68, -2.79]]}, {"site": "O3", "mean": -2.16, "tensor": [[-3.15, 0.07, 0.06], [0.05, -1.92, -0.66], [0.01, -0.61, -1.4]]}]}, "structure": {"cell": {"a": 6.616, "b": 5.052, "c": 8.321, "beta": 109.25}, "sites": [["Bi", "4e", 0.2414, 0.2395, 0.1237], ["B", "4e", 0.2895, 0.7472, 0.8878], ["O", "4e", 0.1651, 0.6229, 0.4663], ["O", "4e", 0.2614, 0.0223, 0.363], ["O", "4e", 0.4296, 0.615, 0.3281]], "relaxed_in": "r²SCAN", "starting_structure": "a measured one from the Crystallography Open Database"}, "ground_state": {"method": "r²SCAN", "program": "dft", "energy_above_hull_meV_per_atom": 0, "magnetic_order": "none"}, "notes_on_the_results": {"notes": ["The field's k-mesh was a little too coarse. So HSE06's response is corrected by two thirds of the change that r²SCAN shows from that mesh to a converged one, since HSE06's electronic permittivity changed by about that share in our tests. Uncorrected, the mean electronic permittivity is 3.97.", "The remaining notes are on the crystal's structure and ground state.", "Without spin–orbit coupling, a wide gap in r²SCAN of an oxide of Bi is typically within about 10% of the measured edge of absorption."]}, "run_times": {"this_property": ["HSE06 single point (20 atoms, 12 k-points): 13 s on 16 vCPUs (AMD EPYC).", "HSE06 DFPT permittivity and Born charges with their ground state (20 atoms, 12 k-points): 6.0 min on 16 vCPUs (AMD EPYC).", "r²SCAN DFPT permittivity and Born charges with their ground state (20 atoms, 12 k-points): 40 s on 16 vCPUs (AMD EPYC).", "r²SCAN DFPT permittivity and Born charges with their ground state (20 atoms, 36 k-points, further k-points of its own for the field's response): 17 s on 16 vCPUs (AMD EPYC).", "Together these used 1.9 vCPU-hours."]}}